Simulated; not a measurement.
{"formula": "Co2GeO4", "space_group": "R-3m", "property": "Raman spectrum", "method": {"name": "harmonic modes at Γ, from force constants by displacements in r²SCAN+U", "program": "The DFT code, with our own scripts for the modes and their symmetries", "known_error": "In our tests on 11 magnets with a gap, ten of them with a U, half of 62 measured Raman lines were met within 1.2%, and nine in ten within 3.8%."}, "notes": ["Only a few kinds of bond are examined in naming a mode's motion, so it may also stretch others.", "The magnetic order has less symmetry than the atoms, and the modes are averaged over its domains, so any splitting that it causes is left out.", "Scattering by magnons is left out.", "The remaining notes are on the crystal's structure and ground state.", "In our tests on oxides, the gap in r²SCAN with a U missed measured ones by 0.5 eV on average, and was about as often too wide as too narrow.", "r²SCAN+U can choose the wrong magnetic order, or give one to a crystal that really has none.", "With a U, an order of the d orbitals can distort a crystal far more than it really does."], "values": {"lines_allowed_by_symmetry": 9, "strongest_line_cm-1": null, "strongest_line_percent_of_area": null, "strongest_line_efficiency_1e-9_per_cm_per_sr": null, "total_efficiency_1e-9_per_cm_per_sr": null, "lines": [{"frequency_cm-1": 204, "symmetry": "Eg", "kinetic_energy_and_motion": "Ge 74%, O 26%; shifts GeO₄ groups"}, {"frequency_cm-1": 205, "symmetry": "A1g", "kinetic_energy_and_motion": "Ge 74%, O 26%; shifts GeO₄ groups"}, {"frequency_cm-1": 289, "symmetry": "Eg", "kinetic_energy_and_motion": "O 100%; turns GeO₄ groups"}, {"frequency_cm-1": 314, "symmetry": "Eg", "kinetic_energy_and_motion": "O 100%; bends GeO₄ groups"}, {"frequency_cm-1": 476, "symmetry": "Eg", "kinetic_energy_and_motion": "O 87%; bends GeO₄ groups"}, {"frequency_cm-1": 488, "symmetry": "A1g", "kinetic_energy_and_motion": "O 88%; bends GeO₄ groups"}, {"frequency_cm-1": 642, "symmetry": "Eg", "kinetic_energy_and_motion": "O 87%; stretches Ge–O antisymmetrically"}, {"frequency_cm-1": 653, "symmetry": "A1g", "kinetic_energy_and_motion": "O 86%; stretches Ge–O antisymmetrically"}, {"frequency_cm-1": 744, "symmetry": "A1g", "kinetic_energy_and_motion": "O 100%; stretches Ge–O symmetrically"}], "optical_modes_by_where_symmetry_allows_them": {"Raman": "4A1g + 5Eg", "infrared": "6A2u + 8Eu", "neither Raman nor infrared": "2A1u + A2g"}}, "structure": {"cell": {"a": 5.897, "c": 14.423}, "sites": [["Co", "3a", 0, 0, 0], ["Co", "9d", 0.5, 0, 0.5], ["Ge", "6c", 0, 0, 0.3756], ["O", "6c", 0, 0, 0.2525], ["O", "18h", 0.1645, 0.8355, 0.5833]], "relaxed_in": "r²SCAN+U (U = 2.3 eV on Co)", "starting_structure": "a calculated one from the Materials Project"}, "measured": ["The measured highest Raman-active phonon that isn't an LO mode is 760 cm⁻¹, at 300 K, by Raman scattering, on a polycrystal (Pramanik et al., arXiv:2012.13310, 2020).", "A measured frequency includes anharmonicity, which a harmonic one leaves out, and a mode that the measurement doesn't see can lie higher."], "ground_state": {"method": "r²SCAN+U", "program": "dft", "energy_above_hull_meV_per_atom": 0, "magnetic_order": "antiferromagnetic"}, "notes_on_the_results": {"notes": ["The lines' areas aren't calculated. The DFT code gives a magnet's only in a GGA, and in PBEsol without a U this one has no gap, or almost none.", "A separate calculation of its harmonic spectrum, by frozen waves, found no imaginary mode at its own wavevectors.", "The remaining notes are on the crystal's structure and ground state.", "The crystal's structure is within 0.1 Å of space group Fd-3m.", "The crystal's relaxation began in space group Fd-3m with 14 atoms in the primitive cell, and didn't keep that symmetry."]}, "run_times": {"this_property": ["r²SCAN+U finite-difference Γ-point phonons with their ground state (28 atoms, 64 k-points, spin-polarised): 2.8 h on 16 vCPUs (AMD EPYC).", "PBEsol single point (28 atoms, 32 k-points, spin-polarised): 26 s on 4 vCPUs (AMD EPYC).", "Together these used 45 vCPU-hours."]}}